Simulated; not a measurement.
{"formula": "Ni2RuInC", "space_group": "P4/mmm", "property": "Mössbauer parameters", "of": {"nucleus": "99Ru"}, "method": {"name": "r²SCAN", "program": "dft", "known_error": "In our tests its isomer shifts missed 11 measured ones by 0.06 mm/s on average, of a range of 1.9."}, "notes": ["The parameters are for atoms at rest. Velocities are for the γ ray of 89.4 keV. The coupling is eQVzz, for the excited level's tabulated quadrupole moment Q of +231 mb (Stone, IAEA, INDC(NDS)-0833, 2021).", "The isomer shift is against Ru metal, from the density at the nucleus by a straight line that is fitted to the measured shifts of 11 sites. Four of those are complex ions, which we calculated in salts of our own choice. We haven't compared this nucleus's calculated couplings with measured ones.", "Spin–orbit coupling is left out, which can move the gradients at and beside In. In our tests it moved some heavy elements' by next to nothing, and Bi's in Bi₂Se₃ by over half."], "structure": {"cell": {"a": 3.898, "c": 3.983}, "sites": [["Ni", "2e", 0, 0.5, 0.5], ["Ru", "1a", 0, 0, 0], ["In", "1c", 0.5, 0.5, 0], ["C", "1b", 0, 0, 0.5]], "relaxed_in": "r²SCAN", "starting_structure": "a calculated one from the Alexandria database"}, "values": {"sites": {"Ru": {"isomer_shift_mm_per_s": -0.51, "quadrupole_coupling_mm_per_s": -0.55, "Vzz_1e21_V_per_m2": -7.13, "asymmetry": 0, "Vzz_axis": "along c (towards a neighbouring C)"}}}, "ground_state": {"method": "r²SCAN", "program": "dft", "energy_above_hull_meV_per_atom": 63, "magnetic_order": "none"}, "notes_on_the_results": {"notes": ["By Löwdin's projections, Ru's d orbitals hold 7.39 electrons, and dxy + dx²−y² − (dxz + dyz)/2 − dz² is +0.60, with z along the axis of Vzz. These counts move charge from anions to cations, so they compare only between sites with like neighbours, and to about 0.03 electron. A positive imbalance makes Vzz more positive, but uneven p orbitals, which aren't counted, often outweigh it."]}, "run_times": {"this_property": ["r²SCAN single point with electric field gradients, 2 runs (5 atoms): 13 s (2,816 k-points) and 32 s (6,300 k-points) on 4 vCPUs (AMD EPYC).", "r²SCAN single point (5 atoms, 1,458 k-points): 13 s on 4 vCPUs (AMD EPYC).", "Together these used 3.9 vCPU-minutes."]}}